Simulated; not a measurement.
{"material": "amorphous Zr₀.₉Zn₀.₁O₁.₃₈N₀.₃₅ on Si", "family": "amorphous insulators on silicon, germanium and other cubic channels", "design": {"channel": "Si", "host": "Zr", "guest": "Zn", "share": 0.1, "nitrogen": 0.2}, "what": "one periodic stack of amorphous Zr₀.₉Zn₀.₁O₁.₃₈N₀.₃₅ and Si(001), with two interfaces", "formula": "Zn4Zr38N18O69Si88", "method": "A stack is periodic, with two abrupt interfaces on Si(001), and has no native oxide, interlayer, hydrogen or fixed charge. The insulator has just enough extra anions to take the electrons of the faces' cut bonds. The insulator was melted and quenched between the faces by the learned potential PET-MAD, with every mass set to 25 u, under restraints that keep the channel whole, its back bonds free of anions, the anions apart and the film unpolarised. Then r²SCAN relaxed it for up to about eight steps at one k-point, with the channel's inner planes held, and lined up the two sides by the potentials at their atoms. The insulator's edges are medians over 6 cells of the glass alone, which PET-MAD quenched and r²SCAN relaxed. They are from PBE0 with 1/ε∞ of exact exchange, in one snapshot of PET-MAD's zero-point and 300 K vibrations. The channel's edges are HSE06's at r²SCAN's lattice, with the valence edge raised as spin–orbit coupling raises r²SCAN's. The code is our DFT code, but for the channel's lattice and spin–orbit shift and the glass's ε∞, which are VASP's.", "check_against_measurements": {"summary": "This method failed its check, against internal photoemission from one group on 12 channels and photoemission from seven groups on silicon. Between channels, a change in the insulator's conduction edge over the channel's valence edge was 0.68 eV off (root mean square), where 0.5 was allowed and predicting no change gives 0.70. A change of insulator was 0.69 eV off for electrons, against 0.64, and 0.87 for holes, against 0.92. Without silica, both were about twice as far off as predicting no change. Against internal photoemission, the conduction edges of insulators other than silica lay 0.5 eV too low on silicon, on average, and 0.5 eV too high on germanium. Barriers for holes were 0.7 eV too high on average, and Al₂O₃'s and HfO₂'s on silicon 0.9 to 2.3 eV too high. Nine of the alloy channels weren't compared, SiGe among them. The channel's gap, which the barrier for electrons subtracts, is unchecked, as are the density, the permittivity and the bonds.", "properties": {}}, "caveats": ["The potential feels no long-range field, and it sets where the ions near the interface end up, and so the interface's dipole. Melting eight pairs again in r²SCAN moved their mean barriers by up to 0.7 eV, and the standard errors leave that out.", "A stack has a gap if r²SCAN gives it over 0.3 eV at its one k-point. The others are averaged in, and the mean is unsound if they are the majority.", "By our own rule, a cell is partly crystallised if its cations' strongest Bragg peak is over half a perfect crystal's. Glassy ones have 0.15 to 0.4 of it, and some lie between.", "The hybrid's gaps of these glasses can miss those of real films by about 2 eV either way. Silica's is 9.9 eV against a measured 8.9 (Afanas'ev and Stesmans, 2000)."], "why_null": "On silicon, melts by this potential put the conduction edges of Al₂O₃, AlN and ZrO₂ 0.9 to 1.7 eV below those from internal photoemission, so such melts' barriers are left null where the cations are mostly Al or mostly Zr.", "against_photoemission": "This very pair wasn't compared. In the check's ZrO₂ on Si, the insulator's conduction edge over the channel's valence edge is 0.57 eV below the median of 3 series of measurements (whose values span 1.0 eV), and the barrier for holes is 0.30 eV above the median of 3 series of measurements (whose values span 0.6 eV). Nitrogen moves the valence edge, and this design may miss by another amount.", "this_stack": {"electron_barrier_ev": null, "hole_barrier_ev": null, "r2scan_gap_at_one_k_point_ev": 1.08}, "mean_of_all_stacks": {"electron_barrier_ev": null, "hole_barrier_ev": null, "percent_with_a_gap": 100.0}, "partly_crystallised": false, "strongest_bragg_peak_of_the_cations": 0.256, "mean_atom_of_the_channel_faces": {"bonds_to_insulator_anions": 2.0, "bonds_to_insulator_cations": 0.125, "bonds_along_the_face": 0.0, "share_with_under_four_bonds": 0.062}, "largest_force_left_ev_angstrom": 0.183, "quench_ps": 13.8, "structure_from_learned_potential": {"lattice_angstrom": [[10.88, 0.0, 0.0], [0.0, 10.88, 0.0], [0.0, 0.0, 30.03]], "sites_fractional": [["Si", 0.9548, 0.0077, 0.4637], ["Si", 0.2651, 0.2763, 0.4567], ["Si", 0.028, 0.5071, 0.4531], ["Si", 0.2296, 0.7174, 0.4553], ["Si", 0.5295, 0.0238, 0.4585], ["Si", 0.7175, 0.2406, 0.4474], ["Si", 0.4871, 0.4648, 0.4492], ["Si", 0.7666, 0.7755, 0.4542], ["Si", 0.1309, 0.3726, 0.4058], ["Si", 0.3728, 0.1227, 0.4138], ["Si", 0.1172, 0.8822, 0.4186], ["Si", 0.3758, 0.6199, 0.4084], ["Si", 0.6153, 0.3691, 0.3993], ["Si", 0.8677, 0.1297, 0.4069], ["Si", 0.6242, 0.8799, 0.4088], ["Si", 0.876, 0.6241, 0.4115], ["Si", 0.0003, 0.2489, 0.3627], ["Si", 0.2463, 0.9975, 0.3675], ["Si", 0.002, 0.7546, 0.3662], ["Si", 0.252, 0.5006, 0.3612], ["Si", 0.4887, 0.2389, 0.3608], ["Si", 0.7489, 0.9998, 0.3618], ["Si", 0.5, 0.7497, 0.3639], ["Si", 0.7513, 0.502, 0.3627], ["Si", 0.125, 0.125, 0.317], ["Si", 0.375, 0.375, 0.317], ["Si", 0.125, 0.625, 0.317], ["Si", 0.375, 0.875, 0.317], ["Si", 0.625, 0.125, 0.317], ["Si", 0.875, 0.375, 0.317], ["Si", 0.625, 0.625, 0.317], ["Si", 0.875, 0.875, 0.317], ["Si", 0.0, 0.0, 0.2717], ["Si", 0.25, 0.25, 0.2717], ["Si", 0.0, 0.5, 0.2717], ["Si", 0.25, 0.75, 0.2717], ["Si", 0.5, 0.0, 0.2717], ["Si", 0.75, 0.25, 0.2717], ["Si", 0.5, 0.5, 0.2717], ["Si", 0.75, 0.75, 0.2717], ["Si", 0.125, 0.375, 0.2264], ["Si", 0.375, 0.125, 0.2264], ["Si", 0.125, 0.875, 0.2264], ["Si", 0.375, 0.625, 0.2264], ["Si", 0.625, 0.375, 0.2264], ["Si", 0.875, 0.125, 0.2264], ["Si", 0.625, 0.875, 0.2264], ["Si", 0.875, 0.625, 0.2264], ["Si", 0.0, 0.25, 0.1811], ["Si", 0.25, 0.0, 0.1811], ["Si", 0.0, 0.75, 0.1811], ["Si", 0.25, 0.5, 0.1811], ["Si", 0.5, 0.25, 0.1811], ["Si", 0.75, 0.0, 0.1811], ["Si", 0.5, 0.75, 0.1811], ["Si", 0.75, 0.5, 0.1811], ["Si", 0.125, 0.125, 0.1359], ["Si", 0.375, 0.375, 0.1359], ["Si", 0.125, 0.625, 0.1359], ["Si", 0.375, 0.875, 0.1359], ["Si", 0.625, 0.125, 0.1359], ["Si", 0.875, 0.375, 0.1359], ["Si", 0.625, 0.625, 0.1359], ["Si", 0.875, 0.875, 0.1359], ["Si", 0.0059, 0.9969, 0.0888], ["Si", 0.2504, 0.2494, 0.0918], ["Si", 0.0024, 0.4992, 0.0887], ["Si", 0.2539, 0.7493, 0.087], ["Si", 0.5038, 0.9971, 0.0908], ["Si", 0.7521, 0.2495, 0.0883], ["Si", 0.5026, 0.501, 0.0895], ["Si", 0.7585, 0.7424, 0.0918], ["Si", 0.1278, 0.3703, 0.0445], ["Si", 0.3792, 0.1272, 0.0478], ["Si", 0.1369, 0.8805, 0.0395], ["Si", 0.3888, 0.63, 0.0408], ["Si", 0.6342, 0.3844, 0.0431], ["Si", 0.8827, 0.1239, 0.0432], ["Si", 0.6348, 0.8675, 0.0488], ["Si", 0.885, 0.6293, 0.0423], ["Si", 0.0243, 0.229, 0.996], ["Si", 0.2472, 0.0332, 0.9953], ["Si", 0.9927, 0.7716, 0.9946], ["Si", 0.2788, 0.4741, 0.0032], ["Si", 0.4886, 0.2676, 0.0035], ["Si", 0.778, 0.968, 0.0037], ["Si", 0.5408, 0.742, 0.9954], ["Si", 0.7423, 0.5288, 0.9957], ["O", 0.3513, 0.3607, 0.5956], ["O", 0.3455, 0.708, 0.8136], ["N", 0.9741, 0.8295, 0.5987], ["O", 0.3754, 0.3617, 0.9861], ["Zr", 0.1329, 0.3468, 0.852], ["O", 0.5883, 0.5102, 0.4864], ["O", 0.455, 0.8264, 0.6918], ["N", 0.4812, 0.901, 0.6056], ["N", 0.191, 0.2579, 0.5076], ["O", 0.2012, 0.9848, 0.6588], ["O", 0.4991, 0.8373, 0.9559], ["Zr", 0.6196, 0.0317, 0.6185], ["Zr", 0.6043, 0.1742, 0.7154], ["O", 0.1674, 0.4777, 0.6752], ["Zr", 0.32, 0.0835, 0.7926], ["N", 0.6054, 0.2048, 0.5816], ["Zn", 0.5584, 0.651, 0.5226], ["Zr", 0.6916, 0.354, 0.6123], ["O", 0.9731, 0.0299, 0.768], ["Zr", 0.1666, 0.6235, 0.9071], ["O", 0.2287, 0.9531, 0.5617], ["Zr", 0.5125, 0.019, 0.9388], ["O", 0.8085, 0.7588, 0.7195], ["O", 0.6541, 0.6012, 0.6765], ["Zr", 0.8349, 0.3252, 0.9035], ["O", 0.525, 0.2058, 0.9554], ["O", 0.6993, 0.4877, 0.5678], ["O", 0.9092, 0.6305, 0.545], ["O", 0.4733, 0.9545, 0.5026], ["N", 0.7859, 0.4657, 0.9463], ["N", 0.0181, 0.0261, 0.8889], ["O", 0.7849, 0.6021, 0.8492], ["O", 0.3022, 0.7496, 0.5005], ["O", 0.5583, 0.3665, 0.6601], ["O", 0.9492, 0.645, 0.6627], ["O", 0.8526, 0.2719, 0.5812], ["N", 0.1511, 0.1676, 0.8276], ["Zr", 0.1943, 0.0823, 0.8942], ["Zr", 0.6343, 0.6364, 0.8066], ["O", 0.2132, 0.2666, 0.9077], ["O", 0.7668, 0.3205, 0.4915], ["Zr", 0.4166, 0.8246, 0.8611], ["O", 0.719, 0.1762, 0.8094], ["O", 0.6815, 0.0107, 0.7427], ["Zn", 0.4529, 0.2415, 0.6249], ["N", 0.6487, 0.645, 0.975], ["O", 0.2298, 0.5101, 0.9537], ["O", 0.966, 0.2798, 0.9505], ["Zr", 0.6558, 0.5629, 0.9086], ["Zr", 0.8149, 0.5405, 0.701], ["O", 0.7205, 0.7378, 0.6029], ["O", 0.9487, 0.0983, 0.5083], ["O", 0.739, 0.1649, 0.6625], ["O", 0.7603, 0.5359, 0.7668], ["Zr", 0.2753, 0.5136, 0.6233], ["Zr", 0.6425, 0.0045, 0.8131], ["Zr", 0.0453, 0.2951, 0.5436], ["Zr", 0.3804, 0.3657, 0.9077], ["Zr", 0.6257, 0.8365, 0.7253], ["Zn", 0.3791, 0.9722, 0.6563], ["Zr", 0.9468, 0.1249, 0.8308], ["O", 0.0238, 0.8452, 0.7123], ["O", 0.99, 0.7052, 0.7867], ["O", 0.8872, 0.8788, 0.977], ["Zn", 0.3449, 0.34, 0.5343], ["N", 0.9391, 0.334, 0.8427], ["N", 0.7536, 0.9897, 0.5703], ["O", 0.0902, 0.4468, 0.5841], ["Zr", 0.1018, 0.0433, 0.7152], ["O", 0.0363, 0.2317, 0.6982], ["N", 0.3226, 0.0199, 0.9458], ["O", 0.4559, 0.6785, 0.5706], ["O", 0.0468, 0.5529, 0.8617], ["Zr", 0.3782, 0.86, 0.547], ["Zr", 0.0205, 0.6251, 0.597], ["Zr", 0.7454, 0.1502, 0.5365], ["O", 0.679, 0.3879, 0.8681], ["O", 0.6927, 0.8966, 0.664], ["Zr", 0.918, 0.2101, 0.6465], ["O", 0.7069, 0.006, 0.9573], ["Zr", 0.8499, 0.9724, 0.9045], ["O", 0.7007, 0.8094, 0.7893], ["O", 0.0565, 0.1662, 0.5984], ["O", 0.8661, 0.8823, 0.4781], ["O", 0.6096, 0.3463, 0.7434], ["Zr", 0.169, 0.3548, 0.7262], ["O", 0.9555, 0.0222, 0.6619], ["N", 0.4819, 0.1146, 0.6702], ["O", 0.4955, 0.4971, 0.9205], ["O", 0.5543, 0.9753, 0.8757], ["O", 0.2352, 0.9462, 0.7537], ["N", 0.2813, 0.4773, 0.8635], ["Zr", 0.8773, 0.8434, 0.6596], ["O", 0.0474, 0.7111, 0.9494], ["Zr", 0.5122, 0.4884, 0.7102], ["O", 0.1249, 0.6133, 0.4693], ["Zr", 0.3599, 0.8029, 0.7527], ["O", 0.2383, 0.6508, 0.7426], ["Zr", 0.0691, 0.6624, 0.7241], ["O", 0.3513, 0.4228, 0.736], ["N", 0.6435, 0.1228, 0.4754], ["Zr", 0.8143, 0.8142, 0.5536], ["O", 0.5085, 0.4878, 0.8062], ["O", 0.4478, 0.2599, 0.858], ["N", 0.7148, 0.7118, 0.5029], ["O", 0.5651, 0.7025, 0.865], ["O", 0.4201, 0.5828, 0.6565], ["Zr", 0.3234, 0.5269, 0.8002], ["Zr", 0.7835, 0.5133, 0.511], ["O", 0.196, 0.6689, 0.6028], ["Zr", 0.096, 0.9831, 0.6028], ["N", 0.476, 0.907, 0.7886], ["Zr", 0.92, 0.5233, 0.8136], ["O", 0.281, 0.7562, 0.8971], ["O", 0.8362, 0.3919, 0.661], ["O", 0.3087, 0.9858, 0.8509], ["O", 0.4924, 0.1545, 0.7789], ["N", 0.8286, 0.95, 0.836], ["O", 0.1594, 0.4234, 0.788], ["O", 0.9813, 0.5019, 0.7389], ["N", 0.3841, 0.371, 0.4741], ["O", 0.8065, 0.1453, 0.8914], ["Zr", 0.8897, 0.8582, 0.7768], ["O", 0.2334, 0.1778, 0.737], ["Zr", 0.5435, 0.7274, 0.628], ["Zr", 0.5851, 0.3078, 0.8163], ["O", 0.5262, 0.6648, 0.7476], ["O", 0.9707, 0.4348, 0.4973], ["O", 0.1272, 0.1227, 0.9818]]}, "structure_after_r2scan": {"lattice_angstrom": [[10.88, 0.0, 0.0], [0.0, 10.88, 0.0], [0.0, 0.0, 30.03]], "sites_fractional": [["Si", 0.95, 0.0083, 0.4635], ["Si", 0.2559, 0.2776, 0.4554], ["Si", 0.0228, 0.5154, 0.454], ["Si", 0.2337, 0.7151, 0.4552], ["Si", 0.5214, 0.0259, 0.4575], ["Si", 0.7138, 0.2422, 0.4469], ["Si", 0.479, 0.4632, 0.4488], ["Si", 0.7606, 0.7782, 0.4539], ["Si", 0.1232, 0.3782, 0.406], ["Si", 0.3671, 0.1252, 0.4136], ["Si", 0.1179, 0.8829, 0.4203], ["Si", 0.3731, 0.6193, 0.4071], ["Si", 0.6117, 0.3718, 0.3995], ["Si", 0.8649, 0.1315, 0.4071], ["Si", 0.6196, 0.8825, 0.4087], ["Si", 0.874, 0.6297, 0.4115], ["Si", 0.9988, 0.2491, 0.3624], ["Si", 0.2455, 0.9967, 0.367], ["Si", 0.0032, 0.756, 0.3662], ["Si", 0.2498, 0.4989, 0.3606], ["Si", 0.4879, 0.2388, 0.3607], ["Si", 0.7476, 0.0001, 0.3616], ["Si", 0.4992, 0.7493, 0.3634], ["Si", 0.7511, 0.5026, 0.3629], ["Si", 0.125, 0.125, 0.317], ["Si", 0.375, 0.375, 0.317], ["Si", 0.125, 0.625, 0.317], ["Si", 0.375, 0.875, 0.317], ["Si", 0.625, 0.125, 0.317], ["Si", 0.875, 0.375, 0.317], ["Si", 0.625, 0.625, 0.317], ["Si", 0.875, 0.875, 0.317], ["Si", 0.0, 0.0, 0.2717], ["Si", 0.25, 0.25, 0.2717], ["Si", 0.0, 0.5, 0.2717], ["Si", 0.25, 0.75, 0.2717], ["Si", 0.5, 0.0, 0.2717], ["Si", 0.75, 0.25, 0.2717], ["Si", 0.5, 0.5, 0.2717], ["Si", 0.75, 0.75, 0.2717], ["Si", 0.125, 0.375, 0.2264], ["Si", 0.375, 0.125, 0.2264], ["Si", 0.125, 0.875, 0.2264], ["Si", 0.375, 0.625, 0.2264], ["Si", 0.625, 0.375, 0.2264], ["Si", 0.875, 0.125, 0.2264], ["Si", 0.625, 0.875, 0.2264], ["Si", 0.875, 0.625, 0.2264], ["Si", 0.0, 0.25, 0.1811], ["Si", 0.25, 0.0, 0.1811], ["Si", 0.0, 0.75, 0.1811], ["Si", 0.25, 0.5, 0.1811], ["Si", 0.5, 0.25, 0.1811], ["Si", 0.75, 0.0, 0.1811], ["Si", 0.5, 0.75, 0.1811], ["Si", 0.75, 0.5, 0.1811], ["Si", 0.125, 0.125, 0.1359], ["Si", 0.375, 0.375, 0.1359], ["Si", 0.125, 0.625, 0.1359], ["Si", 0.375, 0.875, 0.1359], ["Si", 0.625, 0.125, 0.1359], ["Si", 0.875, 0.375, 0.1359], ["Si", 0.625, 0.625, 0.1359], ["Si", 0.875, 0.875, 0.1359], ["Si", 0.0041, 0.9979, 0.089], ["Si", 0.2485, 0.2507, 0.0916], ["Si", 0.001, 0.4994, 0.0889], ["Si", 0.2524, 0.7496, 0.0872], ["Si", 0.5023, 0.998, 0.0911], ["Si", 0.7501, 0.2506, 0.0885], ["Si", 0.5008, 0.5018, 0.0896], ["Si", 0.7573, 0.7429, 0.0921], ["Si", 0.1222, 0.369, 0.0438], ["Si", 0.3764, 0.126, 0.0476], ["Si", 0.1327, 0.8797, 0.0397], ["Si", 0.3849, 0.6299, 0.0406], ["Si", 0.6304, 0.3841, 0.0428], ["Si", 0.8784, 0.1237, 0.0434], ["Si", 0.6307, 0.8667, 0.0496], ["Si", 0.8808, 0.6272, 0.0422], ["Si", 0.0179, 0.2268, 0.9953], ["Si", 0.2412, 0.0326, 0.996], ["Si", 0.9862, 0.7715, 0.9958], ["Si", 0.273, 0.4744, 0.0036], ["Si", 0.4835, 0.2684, 0.0036], ["Si", 0.772, 0.9682, 0.0046], ["Si", 0.5368, 0.7423, 0.9962], ["Si", 0.736, 0.5289, 0.9956], ["O", 0.3308, 0.3627, 0.5953], ["O", 0.3338, 0.7092, 0.8141], ["N", 0.9607, 0.8259, 0.5982], ["O", 0.3693, 0.3617, 0.9864], ["Zr", 0.1202, 0.3482, 0.8536], ["O", 0.5761, 0.5109, 0.4875], ["O", 0.4388, 0.8308, 0.6936], ["N", 0.4657, 0.9032, 0.6065], ["N", 0.1779, 0.2585, 0.5059], ["O", 0.1847, 0.9829, 0.658], ["O", 0.4931, 0.8397, 0.9575], ["Zr", 0.6045, 0.0345, 0.6189], ["Zr", 0.5815, 0.1799, 0.7149], ["O", 0.1503, 0.4883, 0.6767], ["Zr", 0.3047, 0.0853, 0.7925], ["N", 0.5856, 0.2055, 0.581], ["Zn", 0.5262, 0.6695, 0.5095], ["Zr", 0.6749, 0.352, 0.6139], ["O", 0.9625, 0.0277, 0.7681], ["Zr", 0.1561, 0.6248, 0.9077], ["O", 0.2116, 0.9422, 0.5596], ["Zr", 0.5055, 0.0204, 0.9396], ["O", 0.7894, 0.7644, 0.7197], ["O", 0.6439, 0.5921, 0.6754], ["Zr", 0.8202, 0.3211, 0.9041], ["O", 0.5207, 0.208, 0.9552], ["O", 0.6926, 0.4861, 0.5702], ["O", 0.8938, 0.6327, 0.5435], ["O", 0.4651, 0.9617, 0.5029], ["N", 0.7749, 0.4637, 0.9459], ["N", 0.0081, 0.0239, 0.8897], ["O", 0.7724, 0.6053, 0.8501], ["O", 0.3273, 0.7375, 0.4976], ["O", 0.5372, 0.3627, 0.6608], ["O", 0.9294, 0.6396, 0.6626], ["O", 0.8327, 0.2669, 0.5816], ["N", 0.1366, 0.1678, 0.8292], ["Zr", 0.1841, 0.0828, 0.8962], ["Zr", 0.6221, 0.6384, 0.8063], ["O", 0.2034, 0.268, 0.9087], ["O", 0.7585, 0.3198, 0.4924], ["Zr", 0.4036, 0.8274, 0.8615], ["O", 0.6997, 0.1758, 0.8104], ["O", 0.6591, 0.0184, 0.743], ["Zn", 0.4324, 0.2422, 0.6238], ["N", 0.6446, 0.6464, 0.9747], ["O", 0.2234, 0.5116, 0.954], ["O", 0.9558, 0.2754, 0.9499], ["Zr", 0.6452, 0.5648, 0.9088], ["Zr", 0.8013, 0.5321, 0.7015], ["O", 0.718, 0.7422, 0.6056], ["O", 0.9436, 0.1003, 0.5077], ["O", 0.7195, 0.165, 0.6614], ["O", 0.7502, 0.5382, 0.7682], ["Zr", 0.2609, 0.5149, 0.6245], ["Zr", 0.634, 0.003, 0.8148], ["Zr", 0.0275, 0.2882, 0.5401], ["Zr", 0.3697, 0.3685, 0.9087], ["Zr", 0.6093, 0.8441, 0.7261], ["Zn", 0.3631, 0.9721, 0.6571], ["Zr", 0.9391, 0.1222, 0.8318], ["O", 0.0094, 0.8392, 0.7118], ["O", 0.9753, 0.6994, 0.7854], ["O", 0.8802, 0.8783, 0.9781], ["Zn", 0.3266, 0.344, 0.5336], ["N", 0.9265, 0.3329, 0.8437], ["N", 0.7386, 0.9916, 0.5709], ["O", 0.0614, 0.4385, 0.5844], ["Zr", 0.0858, 0.0424, 0.7146], ["O", 0.0235, 0.2304, 0.6952], ["N", 0.3164, 0.021, 0.9462], ["O", 0.4596, 0.6887, 0.5688], ["O", 0.0357, 0.5523, 0.8623], ["Zr", 0.371, 0.8649, 0.5471], ["Zr", 0.0013, 0.6152, 0.5958], ["Zr", 0.7243, 0.1529, 0.5365], ["O", 0.667, 0.3892, 0.8672], ["O", 0.6723, 0.8971, 0.6641], ["Zr", 0.9023, 0.204, 0.6447], ["O", 0.7008, 0.0067, 0.9581], ["Zr", 0.8404, 0.9682, 0.9048], ["O", 0.6873, 0.8126, 0.7898], ["O", 0.0399, 0.1613, 0.5965], ["O", 0.8596, 0.8844, 0.4786], ["O", 0.6005, 0.3527, 0.7423], ["Zr", 0.1489, 0.3565, 0.7266], ["O", 0.9376, 0.0178, 0.661], ["N", 0.4629, 0.1169, 0.6689], ["O", 0.4849, 0.4999, 0.9213], ["O", 0.5433, 0.9762, 0.8763], ["O", 0.2211, 0.9485, 0.7536], ["N", 0.2696, 0.4795, 0.8641], ["Zr", 0.8572, 0.838, 0.6579], ["O", 0.0373, 0.7122, 0.9497], ["Zr", 0.4967, 0.4916, 0.7103], ["O", 0.1263, 0.6156, 0.4718], ["Zr", 0.3446, 0.8052, 0.7535], ["O", 0.2236, 0.6533, 0.744], ["Zr", 0.0569, 0.6569, 0.7223], ["O", 0.3345, 0.4249, 0.7343], ["N", 0.6358, 0.1249, 0.4736], ["Zr", 0.8018, 0.8171, 0.5527], ["O", 0.4946, 0.4905, 0.8046], ["O", 0.4355, 0.2626, 0.8587], ["N", 0.6995, 0.7159, 0.5017], ["O", 0.5531, 0.7044, 0.8648], ["O", 0.4077, 0.5877, 0.6553], ["Zr", 0.3091, 0.5283, 0.8004], ["Zr", 0.7652, 0.5152, 0.5121], ["O", 0.1784, 0.6595, 0.5994], ["Zr", 0.0808, 0.9788, 0.6017], ["N", 0.4618, 0.9105, 0.7893], ["Zr", 0.906, 0.522, 0.815], ["O", 0.268, 0.7597, 0.8973], ["O", 0.8202, 0.3854, 0.6617], ["O", 0.2962, 0.989, 0.8516], ["O", 0.4681, 0.1674, 0.776], ["N", 0.8188, 0.9475, 0.8359], ["O", 0.1487, 0.419, 0.7892], ["O", 0.9714, 0.494, 0.7392], ["N", 0.3743, 0.3712, 0.4737], ["O", 0.796, 0.1402, 0.8907], ["Zr", 0.8796, 0.854, 0.7758], ["O", 0.2107, 0.1791, 0.7387], ["Zr", 0.5357, 0.7281, 0.627], ["Zr", 0.57, 0.3099, 0.8163], ["O", 0.5158, 0.6679, 0.7471], ["O", 0.9595, 0.4395, 0.4961], ["O", 0.1214, 0.121, 0.9806]]}, "definitions": "The barrier for holes is the channel's valence edge less the insulator's, and that for electrons is the insulator's conduction edge less the channel's. By our own rule, the glass's valence edge passes over one filled level for every 20 anions, which in oxides usually puts it 0.2 to 0.7 eV under the highest, and with nitrogen can put it further. Its conduction edge passes over up to as many empty levels that are spread over fewer than ten atoms.", "run_times": ["r²SCAN and HSE06 on the channel's crystal in our DFT code (8 atoms): 26 s on 16 vCPUs (Intel Xeon).", "melt, quench and vibrations of the glass with PET-MAD, 6 runs (109 atoms): 1,376 to 2,894 s each on 4 vCPUs (AMD EPYC, Intel Xeon).", "r²SCAN relaxation of the glass in our DFT code, 6 runs (109 atoms): 301 to 935 s each on 16 vCPUs (Intel Xeon).", "levels of the glass in our DFT code, once with HSE06 and twice with dielectric-dependent PBE0, 6 runs (109 atoms): 356 to 609 s each on 16 vCPUs (AMD EPYC, Intel Xeon).", "melt and quench of the insulator on the channel with PET-MAD, 10 runs (217 atoms): 584 to 1,209 s each on 16 vCPUs (AMD EPYC, Intel Xeon).", "r²SCAN relaxation of the stack in our DFT code, 10 runs (217 atoms): 123 to 539 s each on 16 vCPUs (Intel Xeon)."]}